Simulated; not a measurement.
{"molecule": "C6F6", "what": "The cross section and rate for the ionisation of hexafluorobenzene by electrons, with its polarisability, in the gas", "formula": "C6F6", "smiles": "Fc1c(F)c(F)c(F)c(F)c1F", "about": "Each species is calculated as one molecule in vacuum, in its lowest form found. Molecules are chosen to fill series, and some have never been made.", "series": ["The ions of unsaturated perfluorocarbons, in the gas", "The ions of fluorobenzenes, in the gas"], "method": {"structure": "The lowest form found of the neutral, a singlet, from starts that the learned potential OrbMol-v2 proposed. It was relaxed in ωB97X-D3(BJ), in PySCF.", "cross_section": "The binary-encounter-Bethe (BEB) model of Kim and Rudd (Phys. Rev. A 50, 3954), a formula with no fitted constant, on the binding and kinetic energies of Hartree–Fock orbitals from PySCF 2.15.1. Those are in def2-TZVP. The level with the largest share (99%) of the orbital that ωB97X-D3(BJ)'s ion lacks is moved to ωB97M-V's vertical ionisation energy, as is any that lies above that, and the others keep Hartree–Fock's energies, which are often too deep. The rates depend strongly on those levels, so they're rougher than the peak. It's the total over all the ions that a collision gives, but leaves out excitation followed by autoionisation. Orbitals of like energies are listed together.", "on_G₀W₀'s_levels": "The same sum, on ωB97X-D3(BJ)'s orbitals in that basis, with their binding energies from PySCF's G₀W₀ (density-fitted, by analytic continuation), and with no level moved. Each estimates a band of the photoelectron spectrum, without spin–orbit coupling, though beyond about 20 eV a real band often breaks up into satellites. Levels that DFT puts deeper than 40 eV only keep DFT's energies, and are marked so. A level's make-up is Löwdin's, in the free atoms' orbitals.", "dipole_and_polarisability": "ωB97M-V without its VV10 term, in PySCF, with all electrons in x2c-TZVPPall and diffuse functions. The polarisability is the electronic part alone, from the dipole in small static fields."}, "checks_against_measurements": ["On 13 measured peak cross sections of main-group molecules (etchants, CO2 and halides of Si, Ga, Ge and Sn), BEB on Hartree–Fock's levels is off by a mean of 1.54 Å² (20.6%), and it misses the limits that were set beforehand (20% in values, 50% in their differences, and 85% of those with the right sign). Its mean signed error is -9.8%, and its largest is 3.71 Å². Its differences between related molecules are 38% off, and 10 of the 11 that are clearly not zero have the right sign. On those 13, BEB on G₀W₀'s levels is off by 22.7%, and misses the limits too. On 7 more (alcohols, oxides of nitrogen and C2H2), which are too few to judge, the two are off by 12.5% and 20.6%, or 16.1% and 19.5% with a rough value for SiMe4.", "The rates, and the cross sections away from the peak, aren't checked.", "On 240 measured photoelectron bands up to 20 eV, of 50 small closed-shell molecules with no metal (matched in order), G₀W₀ is off by a mean of 0.24 eV (1.6%) and at most 1.0 eV, which passes the limit of 3% that was set beforehand. On 58 measured first bands of closed shells, many with heavy atoms, G₀W₀ is off by a mean of 0.15 eV (1.3%) and at most 0.5 eV, which passes the limit of 3% that was set beforehand. Radicals' aren't checked.", "On 16 measured polarisabilities (of hydrides, halides, three metallocenes and OsO4), ωB97M-V is off by a mean of 0.31 Å³ (3.6%), which passes the limit of 6% that was set beforehand, as do its trends. Its mean signed error is -2.2%, and its largest is 0.93 Å³. Its differences between related molecules are 11% off, and 23 of the 23 that are clearly not zero have the right sign."], "vertical_ionisation_energy_eV": {"ωB97M-V": 10.06, "PBE0-D3(BJ)": 9.97, "r²SCAN-D4": 9.72, "B2GP-PLYP-D3(BJ)": 10.15, "CCSD(T)": 10.26}, "Hartree–Fock_orbitals_[binding_eV,kinetic_eV,electrons]": [[10.6, 46.1, 4, "moved to the ionisation energy"], [14.8, 50.5, 2], [16.4, 73.6, 2], [17.4, 77.7, 4], [19.2, 89.6, 6], [19.8, 84.1, 6], [20.5, 75.3, 4], [21.1, 75.5, 8], [21.2, 63.5, 2], [22.5, 81.9, 2], [22.8, 71.9, 2], [23.4, 54.6, 2], [25.6, 62.2, 4], [29.6, 58.1, 4], [33.5, 48.2, 2], [45.7, 100.1, 12], [309.8, 436.0, 12], [717.2, 1013.4, 12]], "BEB_cross_section_Å²": {"12 eV": 0.409, "15 eV": 1.02, "20 eV": 2.23, "30 eV": 6.0, "50 eV": 10.7, "70 eV": 12.8, "100 eV": 13.7, "200 eV": 12.5, "500 eV": 8.17, "1000 eV": 5.19}, "its_peak": {"eV": 110, "Å²": 13.7}, "BEB_rate_coefficient_for_Maxwellian_electrons_m³_per_s": {"kT = 2 eV": {"value": 1.8e-16, "with_the_methods'_highest_and_lowest_ionisation_energies": [1.6e-16, 2.3e-16]}, "kT = 3 eV": {"value": 1.4e-15, "with_the_methods'_highest_and_lowest_ionisation_energies": [1.3e-15, 1.7e-15]}, "kT = 5 eV": {"value": 9.9e-15, "with_the_methods'_highest_and_lowest_ionisation_energies": [9.4e-15, 1.1e-14]}, "kT = 10 eV": {"value": 6.2e-14, "with_the_methods'_highest_and_lowest_ionisation_energies": [6e-14, 6.4e-14]}}, "on_G₀W₀'s_levels": {"G₀W₀_levels_[binding_eV,kinetic_eV,electrons,make-up]": [[10.1, 54.7, 4, "70% C 2p, 26% F 2p"], [13.2, 63.2, 2, "51% F 2p, 43% C 2p"], [14.3, 78.6, 2, "67% F 2p, 28% C 2p"], [15.2, 82.6, 4, "72% F 2p, 21% C 2p"], [16.4, 90.8, 6, "97% F 2p"], [17.0, 83.5, 6, "92% F 2p"], [17.8, 69.6, 4, "73% F 2p, 26% C 2p"], [18.4, 52.8, 2, "48% C 2p, 48% F 2p"], [18.9, 75.6, 8, "68% F 2p, 26% C 2p"], [20.3, 85.1, 2, "77% F 2p"], [20.6, 49.9, 2, "65% C 2p, 32% F 2p"], [20.6, 74.6, 2, "66% F 2p"], [22.5, 63.9, 4, "38% C 2p, 33% F 2p"], [25.4, 60.8, 4, "46% C 2s, 31% C 2p"], [28.6, 49.0, 2, "53% C 2s, 35% C 2p"], [39.2, 99.7, 12, "76% F 2s"], [283.3, 435.5, 12, "99% C 1s", "DFT's"], [675.3, 1012.8, 12, "100% F 1s", "DFT's"]], "BEB_cross_section_Å²": {"12 eV": 0.339, "15 eV": 0.979, "20 eV": 2.94, "30 eV": 7.77, "50 eV": 13.2, "70 eV": 15.4, "100 eV": 16.3, "200 eV": 14.6, "500 eV": 9.45, "1000 eV": 5.98}, "its_peak": {"eV": 105, "Å²": 16.3}, "BEB_rate_coefficient_for_Maxwellian_electrons_m³_per_s": {"kT = 2 eV": 1.8e-16, "kT = 3 eV": 1.6e-15, "kT = 5 eV": 1.2e-14, "kT = 10 eV": 7.7e-14}, "agreement": "Its first level, at 10.14 eV, is 1% above ωB97M-V's vertical ionisation energy. Its peak is 18% above that on Hartree–Fock's levels, and its rate at kT = 3 eV is 8% above theirs."}, "in_ωB97M-V": {"dipole_moment_D": 0.0, "mean_polarisability_Å³": 10.7}, "atoms_in_ωB97X-D3(BJ)_Å": "F 0.000 0.000 0.000; C 0.507 -1.228 -0.061; C 1.880 -1.408 -0.135; F 2.689 -0.353 -0.146; C 2.410 -2.689 -0.198; F 3.727 -2.862 -0.269; C 1.566 -3.790 -0.187; F 2.073 -5.018 -0.248; C 0.192 -3.609 -0.113; F -0.616 -4.665 -0.103; C -0.337 -2.329 -0.050; F -1.654 -2.156 0.021", "run_times": ["ωB97X-D3(BJ) relaxations of a neutral species, with its vibrations, and its single points in four functionals and with spin–orbit coupling, and its ions at that structure, its Hartree–Fock orbitals and its dipole in small fields, in PySCF (12 atoms): 1,137 s on 8 vCPUs (AMD EPYC).", "ωB97X-D3(BJ) single points of a neutral and its cation, with the neutral's Hartree–Fock orbitals and G0W0 levels, in PySCF (12 atoms): 115 s on 8 vCPUs (AMD EPYC)."]}